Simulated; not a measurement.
{"formula": "Ba2InF7", "space_group": "P2_1/c", "property": "refractive index and optical absorption", "method": {"name": "r²SCAN by independent particles, moved to HSE06's gap, without excitons, local fields, phonons or spin–orbit coupling", "program": "dft", "known_error": "In our tests on 54 crystals with direct gaps over 1.2 eV, it missed the refractive index measured below the gap by 3% on average, while Abbe numbers were about a quarter too high, and absorption near the edge was often only half the measured."}, "notes": ["The onsets rest on HSE06's gap, which is too narrow in such halides, and leave out excitons, which lower a real edge and so take back part of that error. In our tests on five, that gap lay from 1.5 eV under the measured edge of absorption to 0.3 above it.", "The remaining notes are on the crystal's structure and ground state.", "The gap of a halide in r²SCAN is typically 25 to 35% too narrow, by our tests."], "values": {"refractive_index_at_long_wavelengths": 1.53, "electronic_permittivity": 2.34, "refractive_index_at_589_nm": 1.54, "birefringence_at_long_wavelengths": 0.006, "birefringence_at_589_nm": 0.006, "abbe_number": 88, "onset_of_direct_absorption_at_1_per_μm_eV": 7.62, "onset_above_band_gap_eV": 0.12, "onset_of_direct_absorption_at_10_per_μm_eV": 8.28, "direct_absorption_at_589_nm_per_μm": 0, "efficiency_of_an_ideal_solar_cell_0.5_μm_thick_by_direct_absorption_percent": 0.0}, "structure": {"cell": {"a": 5.736, "b": 12.905, "c": 8.69, "beta": 90.37}, "sites": [["Ba", "4e", 0.239, 0.2188, 0.4478], ["Ba", "4e", 0.241, 0.5614, 0.322], ["In", "4e", 0.2777, 0.6245, 0.7838], ["F", "4e", 0.0228, 0.6055, 0.5981], ["F", "4e", 0.0241, 0.7511, 0.8025], ["F", "4e", 0.1973, 0.6329, 0.02], ["F", "4e", 0.2132, 0.0376, 0.2796], ["F", "4e", 0.3931, 0.0737, 0.6279], ["F", "4e", 0.4837, 0.7357, 0.2971], ["F", "4e", 0.4861, 0.6067, 0.5797]], "relaxed_in": "r²SCAN", "starting_structure": "a calculated one from the Open Quantum Materials Database"}, "ground_state": {"method": "r²SCAN", "program": "dft", "energy_above_hull_meV_per_atom": 4, "magnetic_order": "none"}, "notes_on_the_results": {"notes": ["Every transition is moved up by 1.41 eV, which makes the least direct gap 7.52 eV, as in HSE06. That is also its band gap, to within 0.02 eV.", "The transition across r²SCAN's least direct gap, at Γ, is weak: its Kane energy 2|p|²/m is 0.81 eV, as a mean over polarisations. That is summed over the 2 transitions within about 0.03 eV of the lowest. The first transition at that point whose mean Kane energy is 1 eV or more lies 0.18 eV higher.", "Some polarisation reaches 1 per μm at 7.57 eV, and at 7.74 eV all of them do, a spread of 0.17 eV. The first polarisation lies at 18° from c and the last at 40° from a, 67° apart.", "Up to 15 eV, the mean ε₂, smoothed by 0.1 eV, has peaks of 1.1 at 9.2 eV, 2.0 at 11.0 eV and 2.7 at 13.0 eV."]}, "run_times": {"this_property": ["HSE06 single point with band energies (40 atoms, 12 k-points, bands at 6 k-points): 47 s on 32 vCPUs (Intel Xeon).", "r²SCAN single point with independent-particle optics (40 atoms, 36 k-points, 18-point k-mesh for the optics, 345 bands, k·p interpolation between the k-points): 1.9 min on 16 vCPUs (Intel Xeon).", "r²SCAN single point with independent-particle optics (40 atoms, 36 k-points, 1 k-point for the optics, 128 empty bands): 49 s on 16 vCPUs (Intel Xeon).", "Together these used 69 vCPU-minutes."]}}